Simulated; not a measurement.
{"film": "amorphous SiO₂ of low density", "guest": "Pd", "method": "Plane-wave PAW DFT in our DFT code, at Γ, in fixed periodic cells with one added atom of the guest. Many starts were proposed by a learned potential, and r²SCAN found every structure here, with a cutoff of 330 eV, coarse grids and a held total spin. Energies are single points at those structures, with a free spin and the program's search for lower electronic states, in r²SCAN, r²SCAN+rVV10 and PBEsol at 570 eV, and in HSE06 and DD-PBE0 at 510 eV. (The cutoffs are smooth, and the program's warnings quote their upper ends, 10% higher.) Another method may prefer another site, spin or path than r²SCAN's. DD-PBE0 is PBE0 with 1/ε∞ of exact exchange, here 0.51. A full shell with a wide gap was tested for a magnetic state only in r²SCAN. There is no spin–orbit coupling, and no thermal or zero-point term. A cell's highest filled and lowest empty Kohn–Sham levels are given where they lie at the guest, shifted for its images, which can put them outside the gap.", "cells": "The film is modelled by 5 periodic cells, with no surface, which were chosen from 12 for a low energy and a wide gap. Each was built from chosen groups, with no dangling bond, by Wooten, Winer and Weaire's bond switching on our own rough springs, at a chosen 1.8 g/cm³, so its chemistry is assumed, and a deposited film has more defects. The learned potential PET-MAD-S 1.6 then relaxed each, with or without a brief anneal, and kept whichever of 60 or more local disturbances lowered it, and r²SCAN+rVV10 relaxed it to zero stress. This record uses 2 of them.", "check_against_measurements": "We found no measured energy of solution or charge level to check these against. Ten ions' bonds in silica, two silicate glasses and As₂Se₃ were a mean of 3.7% from those in X-ray absorption, and mostly too long, which missed our mark of 3%. The measured ions have compensating charges nearby, which these lack, and six are in a glass of another composition.", "known_errors": "Cells scatter by a median 0.14 eV, and in 10 trials another seed's first search moved the stablest energy by a mean of 0.15 eV (each about 6% of a typical one), and at worst by 0.65 eV. In cells four times as large, 9 energies at charge +1 moved by a mean of 0.02 eV (about 1%), 16 at +2 by 0.10 eV (2%), and 10 at higher charges by 0.25 eV (5%), and at worst by 0.53 eV. About a tenth of charged sites have a potential that is centred away from the guest, and can be further off. VASP's r²SCAN, at the same structures, differed from 21 energies of solution by a mean of 0.04 eV (1.5%). A search twice as hard found a site over 0.1 eV lower for 16 of 81 charges, and ended that much higher for 3. Real films have rarer and deeper sites, and other defects, than a few small cells do, and their density may differ.", "film_alone": {"atoms_in_a_cell": {"Si": 36, "O": 72}, "density_g_per_cm3": 1.97, "r²SCAN_permittivity_at_Γ_as_a_median_of_three_cells": {"static": 3.31, "optical": 1.98}, "gap_at_Γ_eV": {"r²SCAN": 6.48, "r²SCAN+rVV10": 6.36, "PBEsol": 5.73, "HSE06": 7.53, "DD-PBE0": 10.99}}, "definitions": "An energy of solution is that of moving one atom from its own crystal (fcc Pd, relaxed in each semilocal method on a dense mesh), or from the vacuum, to the lowest site found in a cell. Any electrons go to or from the middle of that method's gap. A real contact sets another Fermi level, and each eV higher adds the charge × 1 eV, so a negative energy needn't mean that the metal dissolves. A charge is the whole cell's, and needn't be the guest's oxidation state. Its images are corrected by Kumagai and Oba's scheme. Charges from −1 to +2 were tried. A learned potential relaxed over 100 starts in a cell, in its voids and its bonds, and at each charge r²SCAN relaxed the lowest few and some others. The guest replaces no atom, so a slow reaction with the film could end lower. A charge has values only if r²SCAN leaves no loose electron, hole or spin in the film in at least half of the cells, though the film's own bonds may take up or give a pair of electrons. A level under 0 or over the gap lies in a band. Two of the film's atoms count as bonded up to 0.33 Å over their covalent radii's sum, unless both are Si, Ge, B or P and they share two or more N, O or C neighbours. A bond is listed as broken or made only if their distance also changes by over 0.5 Å, and a metal's contacts with metals, Si or Ge aren't listed.", "stablest_charge_at_mid-gap": {"r²SCAN": "0", "r²SCAN+rVV10": "0", "PBEsol": "0", "HSE06": "+1", "DD-PBE0": "+1"}, "its_mean_energy_of_solution_eV": {"from_its_crystal": {"r²SCAN": 2.86, "r²SCAN+rVV10": 2.88, "PBEsol": 3.03}, "from_the_free_atom": {"r²SCAN": -1.24, "r²SCAN+rVV10": -1.56, "PBEsol": -1.41, "HSE06": -0.75, "DD-PBE0": -1.41}}, "references'_moments_μB": {"an_atom_of_its_crystal": {"r²SCAN": 0.4, "r²SCAN+rVV10": 0.4, "PBEsol": 0.2}}, "mean_charge_levels_over_the_valence_edge_eV": {"r²SCAN": {"+2/+1": -0.08, "+1/0": 3.1, "0/−1": 5.38}, "r²SCAN+rVV10": {"+2/+1": -0.05, "+1/0": 3.1, "0/−1": 5.4}, "PBEsol": {"+2/+1": 0.13, "+1/0": 2.4, "0/−1": 4.98}, "HSE06": {"+2/+1": 0.61, "+1/0": 4.09, "0/−1": 6.32}, "DD-PBE0": {"+2/+1": 2.3, "+1/0": 6.76, "0/−1": 8.73}}, "methods_agree_on": {"the_stablest_charge": false, "the_sign_from_its_crystal": true, "the_sign_from_the_free_atom": true}, "by_charge": {"−1": {"mean_from_its_crystal_eV": {"r²SCAN": 5.0, "r²SCAN+rVV10": 5.1, "PBEsol": 5.15}, "mean_from_the_free_atom_eV": {"r²SCAN": 0.91, "r²SCAN+rVV10": 0.66, "PBEsol": 0.7, "HSE06": 2.13, "DD-PBE0": 3.1}, "r²SCAN_lowest_sites": {"cell 1": {"from_its_crystal_eV": 4.95, "charge_correction_in_that_eV": 0.49, "film's_bonds_changed": {"broken": {"Si–O": 1}}, "neighbours_Å": "O 2.11, Si 2.20, O 2.47", "guest's_Bader_charge_e": -0.37, "cell's_moment_μB": 1.0, "guest's_Hirshfeld_moment_μB": 0.59, "highest_filled_level": {"over_the_film's_valence_edge_eV": 5.27, "share_on_the_guest": 0.53}, "lowest_empty_level": {"over_the_film's_valence_edge_eV": 6.54, "share_on_the_guest": 0.55}, "atoms_within_3.6_Å_of_the_guest_xyz": "O 1.52 1.05 -1.01; Si 0.56 -1.83 -1.09; O -1.24 1.26 1.72; Si -0.09 1.11 2.89; O 1.33 1.66 2.37; O -0.72 -2.32 -2.07; O 0.89 -3.14 -0.14; O -1.41 2.59 -1.41; O 1.82 -1.76 -2.18; O -3.31 0.01 0.60; Si -2.82 1.36 1.37; Si 2.21 2.45 -0.92; O -0.04 -0.41 3.45; O -1.05 0.06 -3.35"}, "cell 2": {"from_its_crystal_eV": 5.06, "charge_correction_in_that_eV": 0.5, "film's_bonds_changed": {"broken": {"Si–O": 1}}, "neighbours_Å": "Si 2.17, O 2.18, O 2.58", "guest's_Bader_charge_e": -0.42, "cell's_moment_μB": 1.0, "guest's_Hirshfeld_moment_μB": 0.6, "highest_filled_level": {"over_the_film's_valence_edge_eV": 5.38, "share_on_the_guest": 0.54}, "lowest_empty_level": {"over_the_film's_valence_edge_eV": 6.65, "share_on_the_guest": 0.55}, "atoms_within_3.6_Å_of_the_guest_xyz": "Si -0.08 -0.89 1.98; O 0.20 -2.07 -0.67; O 0.65 1.35 -2.11; O -1.11 -0.62 -2.50; Si -0.83 -2.13 -1.84; O 0.92 2.92 -0.02; O 0.95 -0.07 3.01; Si 0.07 0.24 -3.18; O 0.52 -2.43 2.16; O -1.53 -1.05 2.82; Si 1.10 2.84 -1.63"}}}, "0": {"mean_from_its_crystal_eV": {"r²SCAN": 2.86, "r²SCAN+rVV10": 2.88, "PBEsol": 3.03}, "mean_from_the_free_atom_eV": {"r²SCAN": -1.24, "r²SCAN+rVV10": -1.56, "PBEsol": -1.41, "HSE06": -0.42, "DD-PBE0": -0.14}, "r²SCAN_lowest_sites": {"cell 1": {"from_its_crystal_eV": 2.89, "film's_bonds_changed": "none", "neighbours_Å": "O 2.25, O 2.31, Si 2.41", "guest's_Bader_charge_e": 0.03, "cell's_moment_μB": 0, "highest_filled_level": {"over_the_film's_valence_edge_eV": 3.04, "share_on_the_guest": 0.86}, "atoms_within_3.6_Å_of_the_guest_xyz": "O 2.13 -0.10 0.72; O -1.70 1.49 0.49; Si 1.51 1.39 1.28; O -1.99 -1.75 -0.60; O 0.22 1.52 2.32; Si -1.38 1.45 2.11; O 1.62 -1.75 -1.97; O 1.58 2.69 0.25; O -0.99 2.29 -1.96; O 0.30 0.27 -3.14; Si -1.61 2.76 -0.55; O -0.13 -3.32 0.57; O -2.26 0.06 -2.53; Si -1.10 1.09 -3.03; Si 0.60 -1.32 -3.13; Si -2.17 -1.52 -2.21; O -2.06 0.16 2.80; Si 3.10 -1.41 0.89; Si -1.70 -3.08 0.29; O 0.25 -2.11 2.85"}, "cell 2": {"from_its_crystal_eV": 2.82, "film's_bonds_changed": "none", "neighbours_Å": "O 2.08, O 2.33, Si 2.43", "guest's_Bader_charge_e": 0.06, "cell's_moment_μB": 0, "highest_filled_level": {"over_the_film's_valence_edge_eV": 3.2, "share_on_the_guest": 0.86}, "lowest_empty_level": {"over_the_film's_valence_edge_eV": 5.73, "share_on_the_guest": 0.36}, "atoms_within_3.6_Å_of_the_guest_xyz": "O 0.13 -1.44 1.50; O 0.20 1.94 -1.27; Si -0.98 -2.19 0.42; O -1.19 -2.42 -1.22; O 1.95 2.35 0.57; Si 0.80 3.07 -0.24; O 2.86 -1.06 -1.02; O -2.42 -1.97 1.19; O -1.51 2.01 2.23; Si 0.22 -1.41 3.13; O 0.08 0.58 -3.44; Si 0.34 2.07 -2.91"}}}, "+1": {"mean_from_its_crystal_eV": {"r²SCAN": 3.0, "r²SCAN+rVV10": 2.96, "PBEsol": 3.5}, "mean_from_the_free_atom_eV": {"r²SCAN": -1.1, "r²SCAN+rVV10": -1.48, "PBEsol": -0.94, "HSE06": -0.75, "DD-PBE0": -1.41}, "r²SCAN_lowest_sites": {"cell 1": {"from_its_crystal_eV": 3.02, "charge_correction_in_that_eV": 0.39, "film's_bonds_changed": "none", "neighbours_Å": "O 2.27, O 2.31, O 2.33, O 2.34", "guest's_Bader_charge_e": 0.68, "cell's_moment_μB": 1.0, "guest's_Hirshfeld_moment_μB": 0.83, "highest_filled_level": {"over_the_film's_valence_edge_eV": 0.87, "share_on_the_guest": 0.93}, "lowest_empty_level": {"over_the_film's_valence_edge_eV": 2.58, "share_on_the_guest": 0.8}, "atoms_within_3.6_Å_of_the_guest_xyz": "O -1.71 1.06 1.04; O 2.05 -0.99 -0.43; O 1.71 0.92 1.30; O -0.95 -0.66 -2.04; Si 2.83 0.28 0.30; Si -2.43 0.04 -1.98; O -2.05 1.58 -1.83; O -3.13 -0.45 -0.59; O 0.59 -2.72 -1.60; Si -3.23 0.46 0.74; Si -1.49 2.69 1.35; Si -0.46 -2.08 -2.66; O 0.02 2.88 1.84; Si 2.15 -2.37 -1.33; Si 1.38 2.19 2.31; O 3.13 1.33 -0.88; O 0.22 3.09 -1.77"}, "cell 2": {"from_its_crystal_eV": 2.97, "charge_correction_in_that_eV": 0.41, "film's_bonds_changed": "none", "neighbours_Å": "O 2.19, O 2.22, O 2.52, O 2.62", "guest's_Bader_charge_e": 0.69, "cell's_moment_μB": 1.0, "guest's_Hirshfeld_moment_μB": 0.84, "highest_filled_level": {"over_the_film's_valence_edge_eV": 0.81, "share_on_the_guest": 0.91}, "lowest_empty_level": {"over_the_film's_valence_edge_eV": 2.35, "share_on_the_guest": 0.81}, "atoms_within_3.6_Å_of_the_guest_xyz": "O 1.62 1.42 -0.39; O -1.92 -1.00 0.47; O -1.33 1.49 -1.54; O 0.77 -2.10 1.37; O -2.32 1.59 0.84; O 1.08 0.08 2.81; Si -1.74 2.54 -0.35; O -0.62 -3.00 -0.64; Si -3.09 0.19 0.57; O 2.87 -0.46 -1.42; Si 1.11 2.94 -0.79; Si -2.09 -2.46 -0.31; O -0.32 3.27 -0.07; Si 3.17 0.87 -0.61; Si 0.74 -3.26 0.20; Si 0.98 -1.54 2.90"}}}, "+2": {"mean_from_its_crystal_eV": {"r²SCAN": 6.31, "r²SCAN+rVV10": 6.2, "PBEsol": 6.24}, "mean_from_the_free_atom_eV": {"r²SCAN": 2.21, "r²SCAN+rVV10": 1.76, "PBEsol": 1.79, "HSE06": 2.41, "DD-PBE0": 1.79}, "r²SCAN_lowest_sites": {"cell 1": {"from_its_crystal_eV": 6.36, "charge_correction_in_that_eV": 1.75, "film's_bonds_changed": "none", "neighbours_Å": "O 2.01, O 2.02, O 2.07, O 2.17", "guest's_Bader_charge_e": 0.99, "cell's_moment_μB": 0, "lowest_empty_level": {"over_the_film's_valence_edge_eV": -0.16, "share_on_the_guest": 0.59}, "atoms_within_3.6_Å_of_the_guest_xyz": "O 0.94 0.96 1.50; O 1.66 -1.02 -0.50; O -1.00 -1.16 -1.40; O -1.53 0.69 1.36; Si -0.44 1.57 2.27; Si -1.45 -2.40 -0.34; O -0.05 -2.84 0.38; Si 1.54 -2.58 0.23; O -2.46 -1.68 0.68; O 2.96 1.23 -0.14; Si 3.07 -0.16 -0.93; Si 2.44 1.74 1.29; Si -2.84 -0.38 1.57; Si -0.34 -1.64 -2.90; O 0.70 -0.53 -3.28; O 0.93 1.99 -2.82"}, "cell 2": {"from_its_crystal_eV": 6.26, "charge_correction_in_that_eV": 1.66, "film's_bonds_changed": "none", "neighbours_Å": "O 2.03, O 2.10, O 2.13, O 2.15", "guest's_Bader_charge_e": 1.03, "cell's_moment_μB": 0, "lowest_empty_level": {"over_the_film's_valence_edge_eV": -0.55, "share_on_the_guest": 0.61}, "atoms_within_3.6_Å_of_the_guest_xyz": "O -1.46 -1.08 -0.91; O -1.37 1.12 1.14; O 1.06 1.66 0.80; O 1.46 -1.38 -0.76; Si -0.33 2.40 1.40; O 2.62 -0.51 1.47; O -2.53 -1.20 1.43; Si -1.50 -1.02 -2.63; Si -2.53 -1.97 0.04; Si 2.91 -1.38 0.12; Si -2.41 0.19 2.18; O -0.02 -1.55 -2.97; Si 1.21 -2.26 -2.21; O -1.71 0.50 -3.09; Si 2.46 2.58 0.46"}}}}, "run_times": ["the guest's starting places, by geometry alone, 2 runs: 11 to 17 s each on 4 vCPUs (AMD EPYC 9755).", "relaxations with a learned potential, and not DFT, 16 runs (109 atoms): 5 to 21 s each on one shared H100.", "relaxations at each charge, in r²SCAN at the searches' cutoff, in our DFT code, 2 runs (109 atoms): 146 to 154 s each on one H100.", "single points in r²SCAN, then r²SCAN+rVV10, then PBEsol, with the search for lower states, in our DFT code, 10 runs (108 to 109 atoms): 68 to 496 s each on 8 vCPUs (AMD EPYC, AMD EPYC 9755, Intel Xeon).", "single points in HSE06, then DD-PBE0, with the search for lower states, in our DFT code, 2 runs (108 atoms): 13 to 14 s each on one H200.", "single points in HSE06, then DD-PBE0, with the search for lower states, in our DFT code, 8 runs (109 atoms): 26 to 64 s each on one H100.", "relaxations of the film with the guest taken out, in r²SCAN at the searches' cutoff, in our DFT code, 2 runs (108 atoms): 278 to 369 s each on 4 vCPUs (AMD EPYC 9755).", "relaxations at each charge, in r²SCAN at the searches' cutoff, in our DFT code (109 atoms): 649 s on 4 vCPUs (AMD EPYC 9755).", "the free atom in r²SCAN, in our DFT code (1 atoms): 465 s on 8 vCPUs (AMD EPYC).", "the free atom in r²SCAN+rVV10, in our DFT code (1 atoms): 400 s on 8 vCPUs (AMD EPYC).", "the free atom in PBEsol, in our DFT code (1 atoms): 123 s on 8 vCPUs (AMD EPYC).", "the free atom in HSE06, in our DFT code (1 atoms): 120 s on 8 vCPUs (AMD EPYC).", "the free atom in DD-PBE0, in our DFT code (1 atoms): 217 s on 8 vCPUs (AMD EPYC 9755).", "the guest's own crystal, relaxed in r²SCAN, in our DFT code (1 atoms): 10 s on 8 vCPUs (AMD EPYC).", "the guest's own crystal, relaxed in r²SCAN+rVV10, in our DFT code (1 atoms): 13 s on 8 vCPUs (AMD EPYC).", "the guest's own crystal, relaxed in PBEsol, in our DFT code (1 atoms): 11 s on 8 vCPUs (AMD EPYC)."]}